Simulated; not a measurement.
{"series": "A molecule breaks one of a surface atom's bonds (the etchant: NF₃; the proton's relay: none; the surface: α-cristobalite SiO₂(101) with 4.9 F per nm²; the site: 1; the atom's end groups at first: F; the kind of bond: one to the solid; the earlier steps' gas: HF)", "what_changes": "the number of earlier steps on that atom", "about": "These values are gathered from the members' own records, and the series may have further members that aren't given here. A pair of members is compared in the methods that have both. The methods disagree on it if two put it in opposite orders, each by more than any stated margin, and it's otherwise too close to tell if one is within that margin. Signs are counted likewise. A percentage is null where the mean size is within the margin. Agreement between methods doesn't show that they're right.", "quantities": [{"quantity": "the barrier from the lowest earlier minimum on the surface to the saddle, in eV", "methods_and_checks": ["Plane-wave PAW DFT on slabs in VASP 6.6.1, with no zero-point terms. A learned potential proposed the structures, r²SCAN+rVV10 converged them, and any other method is a single point on those. Where 17 saddles from the same search were set against experiments, mostly for small molecules on silicon and metals, r²SCAN+rVV10's energy from the gas was off by 0.38 eV on average (70% of their mean size), and too low in 16. Against seven measured activation energies of eliminations from silanes, halodisilanes and germanes in the gas, r²SCAN+rVV10 with zero-point terms was off by 0.18 eV on average (8%), and missed our mark on the changes between like reactions (0.28 eV off, or about 100% of their mean size). On those molecules ωB97M-V (7%) and CCSD(T) (5%) met our marks. The highest step of one atom's removal didn't predict the measured activation energies of eight whole etches of Si and SiO₂, and missed our mark. Three of those, all by halogens or their atoms, had a stage for which no path to a stable product was found, and the other five were off by 0.8 eV on average (about 80%). These checks, and any counts of repeated searches, are from calculations in our DFT code, another code. The quickest 26 of 28 steps that were searched afresh in both codes had the same sort of outcome, though in one a search found only a part of the path. Their r²SCAN+rVV10 barriers and other energies differed by a mean 0.018 eV (under 2%), and by at most 0.05 eV but for two reaction energies (0.13 and 0.28 eV), whose searches probably found different products. The other 2 weren't compared. RPBE has no dispersion term, so can put a state that dispersion binds, as it does a large adsorbed molecule, far too high. The methods' agreement is therefore also counted without it. A value “on a cluster” is a hybrid's on the slab, corrected to the named method on a cluster that is cut from it, and so isn't independent of that hybrid's."], "members": [{"member": "0, (*O)₃SiF, bond to *O (a back bond)", "note": "Its own record lists a doubt.", "r²SCAN+rVV10": 2.02, "HSE06-D3(BJ)": 2.59, "rev-vdW-DF2": 1.88, "RPBE": 2.12}, {"member": "1, (*O)₂SiF₂, bond to *O (a back bond)", "note": "Its own record lists a doubt.", "r²SCAN+rVV10": 1.92, "HSE06-D3(BJ)": 2.49, "rev-vdW-DF2": 1.8, "RPBE": 1.99}, {"member": "2, (*O)SiF₃, bond to *O (a back bond)", "note": "Its own record lists a doubt.", "r²SCAN+rVV10": 1.85, "HSE06-D3(BJ)": 2.47, "rev-vdW-DF2": 1.79, "RPBE": 2.28}], "agreement": {"margin": 0.03, "all methods but RPBE": {"on_each_member's_sign": {"agree": 3, "disagree": 0}, "on_each_pair's_order": {"agree": 2, "disagree": 0, "too_close_to_tell": 1}}, "all methods": {"on_each_member's_sign": {"agree": 3, "disagree": 0}, "on_each_pair's_order": {"agree": 1, "disagree": 2}}, "HSE06-D3(BJ) against r²SCAN+rVV10": {"on_each_member's_sign": {"agree": 3, "disagree": 0}, "on_each_pair's_order": {"agree": 2, "disagree": 0, "too_close_to_tell": 1}, "mean_difference": 0.587, "mean_absolute_difference_as_percent_of_the_mean_size": 30.4, "mean_absolute_difference_in_changes_between_members_as_percent_of_their_mean_size": 29.4}, "rev-vdW-DF2 against r²SCAN+rVV10": {"on_each_member's_sign": {"agree": 3, "disagree": 0}, "on_each_pair's_order": {"agree": 2, "disagree": 0, "too_close_to_tell": 1}, "mean_difference": -0.107, "mean_absolute_difference_as_percent_of_the_mean_size": 5.5, "mean_absolute_difference_in_changes_between_members_as_percent_of_their_mean_size": 47.1}, "RPBE against r²SCAN+rVV10": {"on_each_member's_sign": {"agree": 3, "disagree": 0}, "on_each_pair's_order": {"agree": 1, "disagree": 2}, "mean_difference": 0.2, "mean_absolute_difference_as_percent_of_the_mean_size": 10.4, "mean_absolute_difference_in_changes_between_members_as_percent_of_their_mean_size": 211.8}}}, {"quantity": "the largest rise on the whole way from the reactants to the products, any desorption included, in eV", "methods_and_checks": ["Plane-wave PAW DFT on slabs in VASP 6.6.1, with no zero-point terms. A learned potential proposed the structures, r²SCAN+rVV10 converged them, and any other method is a single point on those. Where 17 saddles from the same search were set against experiments, mostly for small molecules on silicon and metals, r²SCAN+rVV10's energy from the gas was off by 0.38 eV on average (70% of their mean size), and too low in 16. Against seven measured activation energies of eliminations from silanes, halodisilanes and germanes in the gas, r²SCAN+rVV10 with zero-point terms was off by 0.18 eV on average (8%), and missed our mark on the changes between like reactions (0.28 eV off, or about 100% of their mean size). On those molecules ωB97M-V (7%) and CCSD(T) (5%) met our marks. The highest step of one atom's removal didn't predict the measured activation energies of eight whole etches of Si and SiO₂, and missed our mark. Three of those, all by halogens or their atoms, had a stage for which no path to a stable product was found, and the other five were off by 0.8 eV on average (about 80%). These checks, and any counts of repeated searches, are from calculations in our DFT code, another code. The quickest 26 of 28 steps that were searched afresh in both codes had the same sort of outcome, though in one a search found only a part of the path. Their r²SCAN+rVV10 barriers and other energies differed by a mean 0.018 eV (under 2%), and by at most 0.05 eV but for two reaction energies (0.13 and 0.28 eV), whose searches probably found different products. The other 2 weren't compared. RPBE has no dispersion term, so can put a state that dispersion binds, as it does a large adsorbed molecule, far too high. The methods' agreement is therefore also counted without it. A value “on a cluster” is a hybrid's on the slab, corrected to the named method on a cluster that is cut from it, and so isn't independent of that hybrid's."], "members": [{"member": "0, (*O)₃SiF, bond to *O (a back bond)", "note": "Its own record lists a doubt.", "r²SCAN+rVV10": 2.02, "HSE06-D3(BJ)": 2.59, "rev-vdW-DF2": 1.88, "RPBE": 2.35}, {"member": "1, (*O)₂SiF₂, bond to *O (a back bond)", "note": "Its own record lists a doubt.", "r²SCAN+rVV10": 1.92, "HSE06-D3(BJ)": 2.49, "rev-vdW-DF2": 1.8, "RPBE": 2.19}, {"member": "2, (*O)SiF₃, bond to *O (a back bond)", "note": "Its own record lists a doubt.", "r²SCAN+rVV10": 1.85, "HSE06-D3(BJ)": 2.47, "rev-vdW-DF2": 1.79, "RPBE": 2.47}], "agreement": {"margin": 0.03, "all methods but RPBE": {"on_each_member's_sign": {"agree": 3, "disagree": 0}, "on_each_pair's_order": {"agree": 2, "disagree": 0, "too_close_to_tell": 1}}, "all methods": {"on_each_member's_sign": {"agree": 3, "disagree": 0}, "on_each_pair's_order": {"agree": 1, "disagree": 2}}, "HSE06-D3(BJ) against r²SCAN+rVV10": {"on_each_member's_sign": {"agree": 3, "disagree": 0}, "on_each_pair's_order": {"agree": 2, "disagree": 0, "too_close_to_tell": 1}, "mean_difference": 0.587, "mean_absolute_difference_as_percent_of_the_mean_size": 30.4, "mean_absolute_difference_in_changes_between_members_as_percent_of_their_mean_size": 29.4}, "rev-vdW-DF2 against r²SCAN+rVV10": {"on_each_member's_sign": {"agree": 3, "disagree": 0}, "on_each_pair's_order": {"agree": 2, "disagree": 0, "too_close_to_tell": 1}, "mean_difference": -0.107, "mean_absolute_difference_as_percent_of_the_mean_size": 5.5, "mean_absolute_difference_in_changes_between_members_as_percent_of_their_mean_size": 47.1}, "RPBE against r²SCAN+rVV10": {"on_each_member's_sign": {"agree": 3, "disagree": 0}, "on_each_pair's_order": {"agree": 1, "disagree": 2}, "mean_difference": 0.407, "mean_absolute_difference_as_percent_of_the_mean_size": 21.1, "mean_absolute_difference_in_changes_between_members_as_percent_of_their_mean_size": 205.9}}}, {"quantity": "the saddle's energy from the gas, in eV", "methods_and_checks": ["Plane-wave PAW DFT on slabs in VASP 6.6.1, with no zero-point terms. A learned potential proposed the structures, r²SCAN+rVV10 converged them, and any other method is a single point on those. Where 17 saddles from the same search were set against experiments, mostly for small molecules on silicon and metals, r²SCAN+rVV10's energy from the gas was off by 0.38 eV on average (70% of their mean size), and too low in 16. Against seven measured activation energies of eliminations from silanes, halodisilanes and germanes in the gas, r²SCAN+rVV10 with zero-point terms was off by 0.18 eV on average (8%), and missed our mark on the changes between like reactions (0.28 eV off, or about 100% of their mean size). On those molecules ωB97M-V (7%) and CCSD(T) (5%) met our marks. The highest step of one atom's removal didn't predict the measured activation energies of eight whole etches of Si and SiO₂, and missed our mark. Three of those, all by halogens or their atoms, had a stage for which no path to a stable product was found, and the other five were off by 0.8 eV on average (about 80%). These checks, and any counts of repeated searches, are from calculations in our DFT code, another code. The quickest 26 of 28 steps that were searched afresh in both codes had the same sort of outcome, though in one a search found only a part of the path. Their r²SCAN+rVV10 barriers and other energies differed by a mean 0.018 eV (under 2%), and by at most 0.05 eV but for two reaction energies (0.13 and 0.28 eV), whose searches probably found different products. The other 2 weren't compared. RPBE has no dispersion term, so can put a state that dispersion binds, as it does a large adsorbed molecule, far too high. The methods' agreement is therefore also counted without it. A value “on a cluster” is a hybrid's on the slab, corrected to the named method on a cluster that is cut from it, and so isn't independent of that hybrid's."], "members": [{"member": "0, (*O)₃SiF, bond to *O (a back bond)", "note": "Its own record lists a doubt.", "r²SCAN+rVV10": 1.78, "HSE06-D3(BJ)": 2.46, "rev-vdW-DF2": 1.72, "RPBE": 2.35}, {"member": "1, (*O)₂SiF₂, bond to *O (a back bond)", "note": "Its own record lists a doubt.", "r²SCAN+rVV10": 1.68, "HSE06-D3(BJ)": 2.35, "rev-vdW-DF2": 1.62, "RPBE": 2.19}, {"member": "2, (*O)SiF₃, bond to *O (a back bond)", "note": "Its own record lists a doubt.", "r²SCAN+rVV10": 1.62, "HSE06-D3(BJ)": 2.35, "rev-vdW-DF2": 1.65, "RPBE": 2.47}], "agreement": {"margin": 0.03, "all methods but RPBE": {"on_each_member's_sign": {"agree": 3, "disagree": 0}, "on_each_pair's_order": {"agree": 2, "disagree": 0, "too_close_to_tell": 1}}, "all methods": {"on_each_member's_sign": {"agree": 3, "disagree": 0}, "on_each_pair's_order": {"agree": 1, "disagree": 2}}, "HSE06-D3(BJ) against r²SCAN+rVV10": {"on_each_member's_sign": {"agree": 3, "disagree": 0}, "on_each_pair's_order": {"agree": 2, "disagree": 0, "too_close_to_tell": 1}, "mean_difference": 0.693, "mean_absolute_difference_as_percent_of_the_mean_size": 40.9, "mean_absolute_difference_in_changes_between_members_as_percent_of_their_mean_size": 37.5}, "rev-vdW-DF2 against r²SCAN+rVV10": {"on_each_member's_sign": {"agree": 3, "disagree": 0}, "on_each_pair's_order": {"agree": 2, "disagree": 0, "too_close_to_tell": 1}, "mean_difference": -0.03, "mean_absolute_difference_as_percent_of_the_mean_size": 3.0, "mean_absolute_difference_in_changes_between_members_as_percent_of_their_mean_size": 56.2}, "RPBE against r²SCAN+rVV10": {"on_each_member's_sign": {"agree": 3, "disagree": 0}, "on_each_pair's_order": {"agree": 1, "disagree": 2}, "mean_difference": 0.643, "mean_absolute_difference_as_percent_of_the_mean_size": 38.0, "mean_absolute_difference_in_changes_between_members_as_percent_of_their_mean_size": 212.5}}}, {"quantity": "the adsorption energy, in eV", "methods_and_checks": ["Plane-wave PAW DFT on slabs in VASP 6.6.1, with no zero-point terms. A learned potential proposed the structures, r²SCAN+rVV10 converged them, and any other method is a single point on those. Where 17 saddles from the same search were set against experiments, mostly for small molecules on silicon and metals, r²SCAN+rVV10's energy from the gas was off by 0.38 eV on average (70% of their mean size), and too low in 16. Against seven measured activation energies of eliminations from silanes, halodisilanes and germanes in the gas, r²SCAN+rVV10 with zero-point terms was off by 0.18 eV on average (8%), and missed our mark on the changes between like reactions (0.28 eV off, or about 100% of their mean size). On those molecules ωB97M-V (7%) and CCSD(T) (5%) met our marks. The highest step of one atom's removal didn't predict the measured activation energies of eight whole etches of Si and SiO₂, and missed our mark. Three of those, all by halogens or their atoms, had a stage for which no path to a stable product was found, and the other five were off by 0.8 eV on average (about 80%). These checks, and any counts of repeated searches, are from calculations in our DFT code, another code. The quickest 26 of 28 steps that were searched afresh in both codes had the same sort of outcome, though in one a search found only a part of the path. Their r²SCAN+rVV10 barriers and other energies differed by a mean 0.018 eV (under 2%), and by at most 0.05 eV but for two reaction energies (0.13 and 0.28 eV), whose searches probably found different products. The other 2 weren't compared. RPBE has no dispersion term, so can put a state that dispersion binds, as it does a large adsorbed molecule, far too high. The methods' agreement is therefore also counted without it. A value “on a cluster” is a hybrid's on the slab, corrected to the named method on a cluster that is cut from it, and so isn't independent of that hybrid's."], "members": [{"member": "0, (*O)₃SiF, bond to *O (a back bond)", "note": "Its own record lists a doubt.", "r²SCAN+rVV10": -0.24, "CCSD(T) on a cluster": -0.14, "HSE06-D3(BJ)": -0.13, "rev-vdW-DF2": -0.16, "RPBE": 0.23, "ωB97M-V on a cluster": -0.15}, {"member": "1, (*O)₂SiF₂, bond to *O (a back bond)", "note": "Its own record lists a doubt.", "r²SCAN+rVV10": -0.24, "CCSD(T) on a cluster": -0.14, "HSE06-D3(BJ)": -0.14, "rev-vdW-DF2": -0.17, "RPBE": 0.2, "ωB97M-V on a cluster": -0.15}, {"member": "2, (*O)SiF₃, bond to *O (a back bond)", "note": "Its own record lists a doubt.", "r²SCAN+rVV10": -0.23, "CCSD(T) on a cluster": -0.12, "HSE06-D3(BJ)": -0.12, "rev-vdW-DF2": -0.15, "RPBE": 0.19, "ωB97M-V on a cluster": -0.12}], "agreement": {"margin": 0.03, "all methods but CCSD(T) on a cluster and RPBE and ωB97M-V on a cluster": {"on_each_member's_sign": {"agree": 3, "disagree": 0}, "on_each_pair's_order": {"agree": 0, "disagree": 0, "too_close_to_tell": 3}}, "all methods": {"on_each_member's_sign": {"agree": 0, "disagree": 3}, "on_each_pair's_order": {"agree": 0, "disagree": 0, "too_close_to_tell": 3}}, "HSE06-D3(BJ) against r²SCAN+rVV10": {"on_each_member's_sign": {"agree": 3, "disagree": 0}, "on_each_pair's_order": {"agree": 0, "disagree": 0, "too_close_to_tell": 3}, "mean_difference": 0.107, "mean_absolute_difference_as_percent_of_the_mean_size": 45.1, "mean_absolute_difference_in_changes_between_members_as_percent_of_their_mean_size": null}, "rev-vdW-DF2 against r²SCAN+rVV10": {"on_each_member's_sign": {"agree": 3, "disagree": 0}, "on_each_pair's_order": {"agree": 0, "disagree": 0, "too_close_to_tell": 3}, "mean_difference": 0.0767, "mean_absolute_difference_as_percent_of_the_mean_size": 32.4, "mean_absolute_difference_in_changes_between_members_as_percent_of_their_mean_size": null}, "CCSD(T) on a cluster against r²SCAN+rVV10": {"on_each_member's_sign": {"agree": 3, "disagree": 0}, "on_each_pair's_order": {"agree": 0, "disagree": 0, "too_close_to_tell": 3}, "mean_difference": 0.103, "mean_absolute_difference_as_percent_of_the_mean_size": 43.7, "mean_absolute_difference_in_changes_between_members_as_percent_of_their_mean_size": null}, "RPBE against r²SCAN+rVV10": {"on_each_member's_sign": {"agree": 0, "disagree": 3}, "on_each_pair's_order": {"agree": 0, "disagree": 0, "too_close_to_tell": 3}, "mean_difference": 0.443, "mean_absolute_difference_as_percent_of_the_mean_size": 187.3, "mean_absolute_difference_in_changes_between_members_as_percent_of_their_mean_size": null}, "ωB97M-V on a cluster against r²SCAN+rVV10": {"on_each_member's_sign": {"agree": 3, "disagree": 0}, "on_each_pair's_order": {"agree": 0, "disagree": 0, "too_close_to_tell": 3}, "mean_difference": 0.0967, "mean_absolute_difference_as_percent_of_the_mean_size": 40.8, "mean_absolute_difference_in_changes_between_members_as_percent_of_their_mean_size": null}}}, {"quantity": "the reaction energy, in eV", "methods_and_checks": ["Plane-wave PAW DFT on slabs in VASP 6.6.1, with no zero-point terms. A learned potential proposed the structures, r²SCAN+rVV10 converged them, and any other method is a single point on those. Where 17 saddles from the same search were set against experiments, mostly for small molecules on silicon and metals, r²SCAN+rVV10's energy from the gas was off by 0.38 eV on average (70% of their mean size), and too low in 16. Against seven measured activation energies of eliminations from silanes, halodisilanes and germanes in the gas, r²SCAN+rVV10 with zero-point terms was off by 0.18 eV on average (8%), and missed our mark on the changes between like reactions (0.28 eV off, or about 100% of their mean size). On those molecules ωB97M-V (7%) and CCSD(T) (5%) met our marks. The highest step of one atom's removal didn't predict the measured activation energies of eight whole etches of Si and SiO₂, and missed our mark. Three of those, all by halogens or their atoms, had a stage for which no path to a stable product was found, and the other five were off by 0.8 eV on average (about 80%). These checks, and any counts of repeated searches, are from calculations in our DFT code, another code. The quickest 26 of 28 steps that were searched afresh in both codes had the same sort of outcome, though in one a search found only a part of the path. Their r²SCAN+rVV10 barriers and other energies differed by a mean 0.018 eV (under 2%), and by at most 0.05 eV but for two reaction energies (0.13 and 0.28 eV), whose searches probably found different products. The other 2 weren't compared. RPBE has no dispersion term, so can put a state that dispersion binds, as it does a large adsorbed molecule, far too high. The methods' agreement is therefore also counted without it. A value “on a cluster” is a hybrid's on the slab, corrected to the named method on a cluster that is cut from it, and so isn't independent of that hybrid's."], "members": [{"member": "0, (*O)₃SiF, bond to *O (a back bond)", "note": "Its own record lists a doubt.", "r²SCAN+rVV10": 0.03, "CCSD(T) on a cluster": 0.16, "HSE06-D3(BJ)": 0.26, "rev-vdW-DF2": 0.23, "RPBE": 1.06, "ωB97M-V on a cluster": 0.19}, {"member": "1, (*O)₂SiF₂, bond to *O (a back bond)", "note": "Its own record lists a doubt. It's to the lowest product found, which is at another bond or site than the path. The path's own is +0.13 eV in r²SCAN+rVV10.", "r²SCAN+rVV10": -0.66, "HSE06-D3(BJ)": -0.41, "rev-vdW-DF2": -0.52, "RPBE": 0.19}, {"member": "2, (*O)SiF₃, bond to *O (a back bond)", "note": "Its own record lists a doubt. It's to the lowest product found. The path's own is -0.24 eV in r²SCAN+rVV10.", "r²SCAN+rVV10": -0.33, "HSE06-D3(BJ)": -0.23, "rev-vdW-DF2": -0.37, "RPBE": -0.43}], "agreement": {"margin": 0.03, "all methods but CCSD(T) on a cluster and RPBE and ωB97M-V on a cluster": {"on_each_member's_sign": {"agree": 2, "disagree": 0, "too_close_to_tell": 1}, "on_each_pair's_order": {"agree": 3, "disagree": 0}}, "all methods": {"on_each_member's_sign": {"agree": 1, "disagree": 1, "too_close_to_tell": 1}, "on_each_pair's_order": {"agree": 2, "disagree": 1}}, "HSE06-D3(BJ) against r²SCAN+rVV10": {"on_each_member's_sign": {"agree": 2, "disagree": 0, "too_close_to_tell": 1}, "on_each_pair's_order": {"agree": 3, "disagree": 0}, "mean_difference": 0.193, "mean_absolute_difference_as_percent_of_the_mean_size": 56.9, "mean_absolute_difference_in_changes_between_members_as_percent_of_their_mean_size": 21.7}, "rev-vdW-DF2 against r²SCAN+rVV10": {"on_each_member's_sign": {"agree": 2, "disagree": 0, "too_close_to_tell": 1}, "on_each_pair's_order": {"agree": 3, "disagree": 0}, "mean_difference": 0.1, "mean_absolute_difference_as_percent_of_the_mean_size": 37.3, "mean_absolute_difference_in_changes_between_members_as_percent_of_their_mean_size": 34.8}, "RPBE against r²SCAN+rVV10": {"on_each_member's_sign": {"agree": 1, "disagree": 1, "too_close_to_tell": 1}, "on_each_pair's_order": {"agree": 2, "disagree": 1}, "mean_difference": 0.593, "mean_absolute_difference_as_percent_of_the_mean_size": 194.1, "mean_absolute_difference_in_changes_between_members_as_percent_of_their_mean_size": 163.8}}}]}